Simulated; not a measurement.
{"fragment": "N2", "formula": "N2", "face": "CoSi₂(110)", "about": "Part of a network of reactions for the thermal atomic layer deposition of CoSi2 on itself. The slab was cut from the crystal at rev-vdW-DF2's lattice (a = 5.349 Å), and is 7.6 Å thick, with its lowest 60% of atoms held and Co and Si outermost. In rev-vdW-DF2 its surface energy is 16% above that of the lowest face that was tried, (111), at chemical potentials midway between those of the film's equilibria with its two neighbouring solids. In rev-vdW-DF2's tests of this slab with Cl, CO and an adatom, a finer k-mesh than the energies' moved an energy of adsorption by up to 0.03 eV (1.8%), a wider cell (where the site was the same) by 0.02 eV (1.3%), and more held layers by 0.03 eV (1.8%), where the percentages are of those energies' mean size.", "method": "Plane-wave PAW DFT. rev-vdW-DF2 made the structures and vibrations, from starts that learned potentials proposed, and r²SCAN+rVV10, optB88-vdW and RPBE are single points on those structures. optB88-vdW is close kin to rev-vdW-DF2, so their agreement shows little, and RPBE has no dispersion, so it binds large fragments too weakly. A star marks what is adsorbed. Each fragment is alone in its cell on a clean face, where a film that grows is crowded and rough. Energies are electronic, with no zero-point energy unless they say so. The slab is Co30Si60, with its lowest 54 atoms held, in a cell of 1.21 nm² by 25 Å, with a dipole correction. Its k-mesh is 2×2 shifted for structures and 3×3 shifted for energies, which are extrapolated from a Gaussian smearing of 0.2 eV. Each energy had a search for lower electronic states. rev-vdW-DF2's also tested for a magnet, and the other methods have spin only where it found one. Free molecules and solids were relaxed in rev-vdW-DF2 too, in cells and meshes of their own, and each method has one cutoff for them and the slab. Atoms count as bonded within 1.22 times the sum of their covalent radii plus 0.1 Å, and hollows of different stacking aren't told apart. Wavenumbers are with the slab held still, so by the reduced mass the stretch of a bond to one of its atoms is too low, by up to about half where that atom is much the lighter.", "search": "The learned potential PET-MAD relaxed 40 starts, which were made by docking it at random sites. It then tried 16 changes to the lowest. Another learned potential relaxed 48 more starts. DFT relaxed 3 of the proposed structures.", "known_errors": ["Against 9 binding energies of H, O and small molecules on Ru, Rh and Ir, derived from measurements, the mean absolute error was 0.33 eV (29% of the mean size) in rev-vdW-DF2, 0.49 (43%) in r²SCAN+rVV10, 0.33 (29%) in optB88-vdW and 0.29 (25%) in RPBE. In rev-vdW-DF2, all of them were too strong. RPBE's error is mostly that of NH₃ and two alkanes, which it binds too weakly or not at all. In rev-vdW-DF2, 7 differences between them of over 0.2 eV (0.61 on average) were 25% off, and 100% had the right sign. So rev-vdW-DF2 missed our pass mark (0.2 eV and 25%, with differences under 50% off and 85% right in sign). Trends between faces are barely tested. No measured case had a halogen, a precursor or a large ligand, or was on Mo or a compound.", "A random 75 early fragments were searched again, about three times as hard and from another seed. In rev-vdW-DF2 that found a state over 0.1 eV lower (3% of a mean formation energy) in 6 of them, by at most 0.8 eV. The larger ones among them had had about 50 to 65 starts on PET-MAD, where later ones have 112."], "adsorption_energy_eV": {"reaction": "N2(g) → N2*", "rev-vdW-DF2": -0.66, "r²SCAN+rVV10": -0.71, "optB88-vdW": -0.68, "RPBE": -0.3, "range": "0.41 eV, 70% of their mean size (0.05 eV without RPBE)", "signs": "agree"}, "formation_energy_eV": {"reaction": "2 NH3(g) → N2* + 3 H2(g)", "rev-vdW-DF2": 1.03, "r²SCAN+rVV10": 1.28, "optB88-vdW": 0.86, "RPBE": 1.31, "range": "0.45 eV, 40% of their mean size (0.42 eV without RPBE)", "signs": "agree"}, "desorption": {"about": "Whole, by detailed balance with an ideal gas, assuming that every collision sticks with no barrier, on 15 sites a nm². It may react sooner. The adsorbate's atoms vibrate harmonically on a rigid slab, with imaginary modes and those under 50 cm⁻¹ raised to that, which understates the entropy of what is loosely bound.", "°C": [200, 300, 400], "rev-vdW-DF2_zero_point_change_on_adsorbing_eV": 0.06, "free_energy_of_adsorption_at_10_Pa_eV": {"rev-vdW-DF2": [0.45, 0.68, 0.9], "r²SCAN+rVV10": [0.41, 0.63, 0.85], "optB88-vdW": [0.43, 0.65, 0.87], "RPBE": [0.81, 1.03, 1.25]}, "log10_rate_constant_per_s": {"rev-vdW-DF2": [9.0, 10.1, 10.8], "r²SCAN+rVV10": [8.5, 9.7, 10.5], "optB88-vdW": [8.8, 9.9, 10.6], "RPBE": [12.8, 13.2, 13.5], "range": [4.3, 3.5, 3.0], "range_without_RPBE": [0.5, 0.4, 0.3]}}, "in_rev-vdW-DF2": {"bonded": "N to 1 Co", "bonds_to_the_slab_Å": {"N1–Co(s)": [1.84]}, "own_bonds_Å": {"N1–N2": 1.12}, "bader_charge_e": -0.22, "bader_charges_e": {"N1": -0.26, "N2": 0.04}, "work_function_eV": {"clean": 5.09, "with_it": 5.17}, "d_band_centre_of_the_bonded_atoms_when_clean_eV": -1.17, "largest_move_of_a_slab_atom_Å": 0.2, "wavenumbers_cm-1": "65 75 326 352 370 2165", "structure_Å": "N1 0.00 0.00 2.04; N2 0.00 0.00 3.16; Co(s) 0.00 0.00 0.20"}, "run_times": ["a search for a fragment's poses with the learned potential PET-MAD (92 atoms): 228 s on 16 vCPUs (Intel Xeon).", "relaxations with a learned potential, and not DFT (92 atoms): 9 s on one shared H100.", "rev-vdW-DF2 relaxation of a slab, 4 runs (90 to 92 atoms): 25 to 316 s each on 16 vCPUs (AMD EPYC, Intel Xeon).", "rev-vdW-DF2 single point on a slab, with a search for lower electronic states, 3 runs (90 to 92 atoms): 59 to 630 s each on 16 vCPUs (AMD EPYC, Intel Xeon).", "r²SCAN+rVV10 single point on a slab, with a search for lower electronic states, 2 runs (90 to 92 atoms): 132 to 256 s each on 16 vCPUs (AMD EPYC, Intel Xeon).", "optB88-vdW single point on a slab, with a search for lower electronic states, 2 runs (90 to 92 atoms): 87 to 154 s each on 16 vCPUs (Intel Xeon).", "RPBE single point on a slab, with a search for lower electronic states, 2 runs (90 to 92 atoms): 38 to 43 s each on 16 vCPUs (AMD EPYC).", "rev-vdW-DF2 force constants of an adsorbate by finite differences in the DFT code (92 atoms): 231 s on 16 vCPUs (AMD EPYC)."]}